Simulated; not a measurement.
{"formula": "MoC", "space_group": "P6_3/mmc", "property": "relaxed structure and ground state", "method": {"name": "r²SCAN", "program": "VASP 6.6.1", "in_general": "The crystal is relaxed with density functional theory in VASP, a plane-wave PAW code, using r²SCAN, a meta-GGA functional, with spin. DFT starts from a learned potential's guess (PET-MAD or PET-OMat) where that lies near the starting structure, and from the starting structure too where the guess goes far. A few collinear magnetic orders are tried wherever a moment survives, and the relaxation keeps the starting symmetry unless such an order lowers it. All this is at 0 K, for perfectly ordered crystals, without zero-point energy, spin–orbit coupling, a Hubbard U or long-range dispersion forces. VASP gives the energies, forces and stresses, and our own optimiser moves the atoms and the cell, with the stress corrected for the finite cutoff."}, "values": {"volume_Å3_per_atom": 10.46, "density_g_per_cm3": 8.57, "formation_energy_eV_per_atom": 0.069, "cohesive_energy_eV_per_atom": 6.54, "band_gap_eV": 0.0, "magnetic_order": "none"}, "structure": {"cell": {"a": 3.021, "c": 10.59}, "sites": [["Mo", "4f", "1/3", "2/3", 0.6198], ["C", "2a", 0, 0, 0], ["C", "2c", "1/3", "2/3", 0.25]], "relaxed_in": "r²SCAN", "starting_structure": "a calculated one from the Materials Project", "before_relaxation": {"space_group": "P6_3/mmc", "cell": {"a": 2.993, "c": 10.93}, "sites": [["Mo", "4f", "1/3", "2/3", 0.6212], ["C", "2a", 0, 0, 0], ["C", "2c", "1/3", "2/3", 0.25]]}}, "notes_on_the_results": {"notes": ["Relaxed MoC: space group P6_3/mmc, 8 atoms in the primitive cell, 10.46 Å³ per atom, 8.57 g/cm³", "Neighbours: Mo has 6 C (3 at 2.16 and 3 at 2.22 Å) and 10 Mo (1 at 2.76, 6 at 3.02 and 3 at 3.08 Å) [MoC₆ octahedron, angles 86 to 93°]. C1 has 6 Mo at 2.16 Å. C2 has 6 Mo at 2.22 Å.", "DFT ends in this structure both from the starting structure and from a learned potential's guess.", "Formation energy: 0.069 eV per atom, from bcc Mo (space group Im-3m) and graphite (space group P6_3/mmc).", "Magnetism: no moments. No lower state came from starting with parallel spins.", "Band gap (r²SCAN): none, so it is a metal. The density of states at the Fermi level, averaged over about 0.1 eV, is 0.71 per eV per atom."]}, "run_times": {"this_calculation": ["The learned potential PET-MAD, first guess at the structure, which DFT may not use (8 atoms): 12 s on 4 vCPUs (AMD EPYC).", "VASP, r²SCAN single point, 5 runs (8 atoms): from 62 s (72 k-points, spin-polarised, light settings) to 2.1 min (676 k-points) on 4 vCPUs (AMD EPYC), summing to 7.0 min.", "The learned potential PET-OMat, finite-difference Hessian to precondition DFT's relaxation, 4 runs (8 atoms): 8 to 11 s each on 4 vCPUs (AMD EPYC), summing to 37 s.", "VASP, r²SCAN relaxation, 3 runs (8 atoms): from 2.6 min (147 k-points, 4 steps) to 4.3 min (300 k-points, 5 steps) on 4 vCPUs (AMD EPYC), summing to 11 min.", "VASP, r²SCAN relaxation (8 atoms, 676 k-points, 3 steps): 96 s on 16 vCPUs (AMD EPYC).", "VASP, r²SCAN single point with band energies (8 atoms, 676 k-points, bands at 123 k-points): 3.2 min on 4 vCPUs (AMD EPYC).", "Together these used 1.9 vCPU-hours."]}}